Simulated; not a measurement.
{"formula": "Hf5Sn3", "space_group": "P6_3/mcm", "property": "relaxed structure and ground state", "method": {"name": "r²SCANh", "program": "dft", "in_general": "The crystal is relaxed with density functional theory in a plane-wave PAW code, using r²SCANh, a hybrid of r²SCAN with a tenth of exact exchange, with spin. DFT starts from a learned potential's guess (PET-MAD or PET-OMat) where that lies near the starting structure, and from the starting structure too where the guess goes far. A few collinear magnetic orders are tried wherever a moment survives, and the relaxation keeps the starting symmetry unless such an order lowers it. All this is at 0 K, for perfectly ordered crystals, without zero-point energy, spin–orbit coupling, a Hubbard U or long-range dispersion forces. Here r²SCAN relaxes each crystal first and searches its magnetic orders. r²SCANh then relaxes it again on a coarser k-mesh, and its energy is corrected to the usual mesh by the change that r²SCAN shows between the two. That leaves an error of about 2 meV per atom in an insulator, and up to 20 in a metal. Where both functionals give a crystal no moments and a gap of over 0.15 eV, and r²SCAN shows that the coarser mesh displaces its structure, that is corrected in the same way."}, "notes": ["r²SCANh began from r²SCAN's result, and ran on a coarser k-mesh. Its energy is corrected to the usual mesh by the change that r²SCAN shows between the two, which in a metal leaves it uncertain by 5 to 20 meV per atom."], "structure": {"cell": {"a": 8.401, "c": 5.696}, "sites": [["Hf", "4d", "1/3", "2/3", 0], ["Hf", "6g", 0.2459, 0, 0.25], ["Sn", "6g", 0.6072, 0, 0.25]], "relaxed_in": "r²SCANh", "starting_structure": "a measured one from the Crystallography Open Database", "before_relaxation": {"space_group": "P6_3/mcm", "cell": {"a": 8.376, "c": 5.737}, "sites": [["Hf", "4d", "1/3", "2/3", 0], ["Hf", "6g", 0.24, 0, 0.25], ["Sn", "6g", 0.615, 0, 0.25]]}}, "values": {"volume_Å3_per_atom": 21.76, "density_g_per_cm3": 11.91, "formation_energy_eV_per_atom": -0.462, "band_gap_eV": 0.0, "magnetic_order": "none"}, "measured": ["Measured at an unlisted temperature: a = 8.376 Å and c = 5.737 Å (Monatshefte für Chemie 91, 1174, 1960; COD 1523285). The relaxed volume is 0.1% smaller. In the measured cell, the relaxed fractional coordinates put every atom within 0.07 Å of its measured place."], "notes_on_the_results": {"notes": ["Relaxed Hf₅Sn₃: space group P6_3/mcm, 16 atoms in the primitive cell, 21.76 Å³ per atom, 11.91 g/cm³", "Neighbours: Hf1 has 8 Hf (2 at 2.85 and 6 at 3.53 Å) and 6 Sn at 2.95 Å. Hf2 has 5 Sn (2 at 2.89, 1 at 3.04 and 2 at 3.10 Å) and 10 Hf (4 at 3.52, 4 at 3.53 and 2 at 3.58 Å). Sn has 9 Hf at 2.89 to 3.10 Å and 2 Sn at 3.37 Å.", "Formation energy: −0.462 eV per atom, from hcp Hf (space group P6_3/mmc) and grey Sn (space group Fd-3m).", "Magnetism: no moments. No lower state with moments came from a search in r²SCAN.", "r²SCAN had relaxed the crystal to 21.82 Å³ per atom.", "Band gap (r²SCANh): none, so it is a metal."]}, "run_times": {"this_calculation": ["r²SCAN single point, 7 runs (16 atoms): from 14 s (45 k-points) to 39 s (324 k-points) on 4 vCPUs, summing to 3.3 min.", "r²SCAN relaxation (16 atoms, 175 k-points, 4 steps): 16 s on 16 vCPUs (AMD EPYC).", "r²SCANh relaxation (16 atoms, 45 k-points, 4 steps): 3.0 min on 32 vCPUs (AMD EPYC).", "Together these used 1.9 vCPU-hours."]}}